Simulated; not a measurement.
{"formula": "HfTiO4", "space_group": "Cmmm", "property": "Seebeck coefficient against doping and temperature", "of": {"carriers": "electrons"}, "method": {"name": "Boltzmann equation at a constant relaxation time, on HSE06's bands with spin–orbit coupling, as our own script fitted them to its levels and r²SCAN's", "program": "The DFT code and BoltzTraP2 26.3.1", "known_error": "In our only tests with gaps over 1 eV in r²SCAN, on three oxides and TiCoSb, whose gaps reach 2.2 eV, it fell short of all 14 measured coefficients, typically by a third."}, "notes": ["BoltzTraP2 interpolated the bands from 250 k-points that symmetry leaves distinct, and misses further points near the edges by about 1 meV.", "Each mass is that of one parabolic band with as many electrons and the same conductivity or Seebeck coefficient.", "The values without an axis are for grains of all orientations side by side.", "While one sign of carrier conducts, the coefficient depends on how the relaxation time changes with energy, and not on its length. The second set of values has scattering in proportion to the density of states, which in doped crystals missed measurements by more, nearly always falling short, and sometimes had the wrong sign.", "Doping only moves the Fermi level in the static crystal's bands, which is crude at 10²¹ per cm³. Phonon drag and polarons are left out, and whether the crystal can be so doped or so heated isn't calculated.", "The remaining notes are on the crystal's structure and ground state.", "The gap in r²SCAN is typically 20 to 30% too narrow, by our tests."], "caution": "Some of these results are doubtful; see the notes after them.", "values": {"net_doping_per_cm3": [1e+18, 1e+19, 1e+20, 1e+21], "seebeck_coefficient_microvolt_per_K": {"300 K": [-590, -396, -227, -106], "600 K": [-736, -538, -345, -172], "900 K": [-797, -598, -402, -213]}, "seebeck_coefficient_with_scattering_by_density_of_states_microvolt_per_K": {"300 K": [-454, -260, -99, -41], "600 K": [-604, -407, -221, -94], "900 K": [-692, -494, -301, -138]}, "seebeck_coefficient_by_axis_microvolt_per_K": {"a": {"300 K": [-619, -424, -248, -105], "600 K": [-743, -545, -350, -169], "900 K": [-795, -597, -399, -208]}, "b": {"300 K": [-560, -366, -200, -102], "600 K": [-714, -517, -325, -160], "900 K": [-777, -579, -383, -196]}, "c": {"300 K": [-588, -394, -226, -110], "600 K": [-741, -544, -350, -179], "900 K": [-806, -608, -411, -223]}}, "conductivity_over_relaxation_time_1e18_per_ohm_m_s": {"300 K": [0.025, 0.25, 2.4, 20], "600 K": [0.021, 0.21, 2.0, 19], "900 K": [0.018, 0.18, 1.8, 17]}, "conductivity_over_relaxation_time_by_axis_1e18_per_ohm_m_s": {"a": {"300 K": [0.022, 0.22, 2.3, 22], "600 K": [0.021, 0.21, 2.1, 20], "900 K": [0.019, 0.19, 1.8, 17]}, "b": {"300 K": [0.02, 0.2, 1.7, 12], "600 K": [0.013, 0.13, 1.3, 11], "900 K": [0.01, 0.1, 1.0, 9.3]}, "c": {"300 K": [0.033, 0.33, 3.1, 26], "600 K": [0.027, 0.27, 2.7, 25], "900 K": [0.025, 0.25, 2.4, 23]}}, "fermi_level_above_the_conduction_band_bottom_eV": {"300 K": [-0.1, -0.04, 0.03, 0.14], "600 K": [-0.28, -0.16, -0.04, 0.11], "900 K": [-0.5, -0.32, -0.13, 0.06]}, "conductivity_mass_in_electron_masses": {"300 K": [1.1, 1.1, 1.2, 1.4], "600 K": [1.4, 1.4, 1.4, 1.5], "900 K": [1.6, 1.6, 1.6, 1.7]}, "seebeck_mass_in_electron_masses": {"300 K": [2.1, 2.2, 2.6, 3.9], "600 K": [3.3, 3.3, 3.4, 3.7], "900 K": [3.5, 3.5, 3.5, 3.6]}, "highest_power_factor_over_relaxation_time_1e10_W_per_m_K2_s": {"300 K": 23, "600 K": 55, "900 K": 76}, "doping_at_that_power_factor_per_cm3": {"300 K": 1e+21, "600 K": 1e+21, "900 K": 1e+21}, "seebeck_coefficient_at_that_power_factor_microvolt_per_K": {"300 K": -106, "600 K": -172, "900 K": -213}, "gap_of_these_bands_eV": 3.74}, "structure": {"cell": {"a": 6.633, "b": 6.692, "c": 3.101}, "sites": [["Hf", "2a", 0, 0, 0], ["Ti", "2c", 0.5, 0, 0.5], ["O", "4h", 0.205, 0, 0.5], ["O", "4i", 0, 0.3129, 0]], "relaxed_in": "r²SCAN", "starting_structure": "a calculated one from the Alexandria database"}, "ground_state": {"method": "r²SCAN", "program": "dft", "energy_above_hull_meV_per_atom": 61, "magnetic_order": "none"}, "notes_on_the_results": {"notes": ["The bands are r²SCAN's, corrected by a fit to HSE06's own levels at 67 k-points. Near the edges the fit misses a point that is left out of it by about 5 meV, on average.", "The bands have a gap of 3.74 eV, against a gap of 2.54 eV in r²SCAN with spin–orbit coupling.", "Within 0.3 eV of their bottom, the conduction bands have minima at the zone-boundary point k = (0, 1, 0) (one valley), at the zone-boundary point k = (0.5, 0.5, 0.5) (2 valleys, 0.05 eV higher) and at Γ (one valley, 0.14 eV higher). Here k is in the reciprocal axes of the conventional cell. Valleys with a barrier of under 15 meV between them count as one.", "The highest power factor is sought among the dopings of 10¹⁷ to 10²¹ per cm³ that give the coefficient the carriers' own sign, and leave the Fermi level within 0.5 eV of the gap. At 300, 600 and 900 K it is still rising at one of those limits.", "The remaining notes are on the crystal's structure and ground state.", "Another structure of this formula, one from the Materials Project in space group P1, lies 32 meV per atom below the crystal."]}, "run_times": {"this_property": ["r²SCAN+SOC single point with band energies, 2 runs (6 atoms, 128 k-points): 10 s (bands at 97 k-points) and 10 s (bands at 157 k-points) on 16 vCPUs (AMD EPYC).", "r²SCAN+SOC single point with band energies, 3 runs (6 atoms, 128 k-points): from 9 s (bands at 19 k-points) to 9 s (bands at 9 k-points) on 4 vCPUs (AMD EPYC), summing to 27 s.", "Gaussian-process model of a hybrid's correction to the bands, 3 runs: 1 to 2 s each on 4 vCPUs (Intel Xeon), summing to 4 s.", "HSE06+SOC single point with band energies, 2 runs (6 atoms, 64 k-points, light settings): 27 s (bands at 28 k-points) and 35 s (bands at 20 k-points) on 16 vCPUs.", "BoltzTraP2, band interpolation and Boltzmann transport (6 atoms, 7 bands, 250 irreducible k-points): 8 s on 4 vCPUs (Intel Xeon).", "BoltzTraP2, band interpolation and search for valleys (6 atoms, 7 bands, 250 irreducible k-points): 3 s on 4 vCPUs (Intel Xeon).", "Together these used 25 vCPU-minutes."]}}